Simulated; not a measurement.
{"formula": "ZnVO3", "space_group": "P-1", "property": "relaxed structure and formation energy", "method": {"name": "r²SCAN+U (U = 1 eV on V)", "program": "dft", "known_error": "On oxides and halides with a U in our tests, it missed measured formation enthalpies by 0.03 eV per atom and volumes by 1% on average. Its competing phases and elements may have used any of our builds. Put on one zero, their energies agreed within 0.13 meV per atom in nine of ten, but about one magnetic run in fifty ended in another state."}, "notes": ["A learned potential took the relaxation's first steps, and DFT finished it. No distortion of lower symmetry was looked for, except any that an order of spins or orbitals brings, so the crystal may be unstable against one.", "The hull is built from a list of measured and predicted phases of these elements, in the same method. Most of those were relaxed by a learned potential and then loosely by DFT, which in a few left the potential's cell as it was.", "The energies of the metals with a U, and of O₂, F₂ and Cl₂, each have a shift that is fitted to measured formation enthalpies.", "A label such as O1 counts that element's sites, in the structure's order.", "The formation energy is relative to hcp Zn, V's fitted energy and O₂'s fitted energy.", "In our tests on six oxides and oxyhalides of Ti or V with one d electron, the gap in r²SCAN with a U was 0.1 to 0.7 eV too narrow in three, but about 0.8 too wide in the three whose measured gaps are only 0.1 to 0.2 eV.", "r²SCAN+U can choose the wrong magnetic order, or give one to a crystal that really has none.", "A U can give moments to a compound with one d electron that really has none, as it does the metal SrVO₃, and VO₂, whose ions really pair."], "caution": "Some of these results are doubtful; see the notes after them.", "structure": {"cell": {"a": 5.367, "b": 5.481, "c": 5.736, "alpha": 66.36, "beta": 65.74, "gamma": 68.37}, "sites": [["Zn", "2i", 0.0652, 0.4159, 0.2486], ["V", "2i", 0.2453, 0.9093, 0.1002], ["O", "2i", 0.0494, 0.7724, 0.956], ["O", "2i", 0.1964, 0.6537, 0.3959], ["O", "2i", 0.4051, 0.1369, 0.1559]], "relaxed_in": "r²SCAN+U (U = 1 eV on V)", "before_relaxation": {"source": "a calculated one from the Alexandria database", "space_group": "P-1", "cell": {"a": 5.467, "b": 5.613, "c": 5.877, "alpha": 66.22, "beta": 65.04, "gamma": 68.21}, "sites": [["Zn", "2i", 0.0686, 0.4188, 0.2486], ["V", "2i", 0.2431, 0.9124, 0.0991], ["O", "2i", 0.0484, 0.7719, 0.9618], ["O", "2i", 0.1926, 0.6569, 0.3967], ["O", "2i", 0.4017, 0.1375, 0.1547]]}}, "values": {"formation_energy_eV_per_atom": -2.07, "energy_above_hull_meV_per_atom": 104, "band_gap_eV": 1.43, "gap_is_direct": false, "least_direct_gap_eV": 1.5, "density_g_per_cm3": 3.99, "volume_Å3_per_atom": 13.67, "magnetic_order": "ferromagnetic", "kind_of_order_is_decided_in_this_method": false, "net_moment_μB_per_formula_unit": 1.0, "dimensions_of_bonding": 3, "is_polar": false, "nearest_neighbours_Å": {"V–O": 1.71, "Zn–O": 1.92}, "neighbours": {"Zn": "5 O at 1.92 to 2.23 Å [distorted ZnO₅ trigonal bipyramid]", "V": "5 O at 1.71 to 2.04 Å [distorted VO₅ trigonal bipyramid]", "O1": "2 V at 1.89 and 2.04 Å and 2 Zn at 2.00 and 2.20 Å", "O2": "1 V at 1.71 Å and 2 Zn at 1.92 and 2.23 Å", "O3": "2 V at 1.85 and 1.93 Å and 1 Zn at 1.94 Å"}, "shortest_distances_of_other_pairs_Å": {"V–V": 2.88, "Zn–V": 2.89, "Zn–Zn": 2.92}, "lowest_mixture_of_other_formulas": [{"formula": "Zn3V2O8", "space_group": "Cmce", "share_of_atoms": 0.65, "formation_energy_eV_per_atom": -2.085, "structure_is_from": "the Materials Project"}, {"formula": "ZnV2O4", "space_group": "I4_1/a", "share_of_atoms": 0.35, "formation_energy_eV_per_atom": -2.34, "structure_is_from": "the Materials Project"}], "energy_above_that_mixture_meV_per_atom": 104}, "notes_on_the_results": {"notes": ["Another state ties with parallel spins, which are shown by convention.", "Through its 5 O, Zn shares edges with 2 Zn and 2 V, and corners with 4 V. Through its 5 O, V shares edges with 2 Zn and 2 V, and corners with 4 Zn.", "Another structure of this formula, one built by analogy with a form of MgVO₃, in space group Cmcm, lies 99 meV per atom below the crystal. That structure has a formation energy of −2.169 eV per atom and 13.9 Å³ per atom, and is listed with 10 atoms in its primitive cell. On its own mesh of k-points, that structure's gap is 2.3 eV in r²SCAN+U (a full calculation may find another magnetic order, and a gap that differs by about 1 eV).", "The magnetic order is undecided, since the lowest states are too close to rank with confidence.", "The gap depends on the order: in r²SCAN+U and on the same k-points, another state, with opposed spins and no net moment, has a gap that is 0.26 eV wider.", "Occupations of the d shells' natural orbitals, out of 1 for each spin, with U = 1 eV on V: V, majority 0.98, 0.34, 0.32, 0.28, 0.23 and minority 0.29, 0.26 × 2, 0.19, 0.10.", "The electrons with a U may settle in several states, and this is the lowest that a search found in this cell.", "The band gap is indirect, from the zone-boundary point k = (0.5, 0.5, 0) to a point near k = (0.31, 0.25, 0.2). Both edges of the gap belong to the majority spin. The least direct gap within one spin lies at a point near k = (0.42, 0.43, 0.37). Here k is in the reciprocal axes of the conventional cell."]}, "run_times": {"relaxation_and_ground_state": ["The learned potential PET-OMat, first guess at the structure, which DFT may not use (10 atoms): 9 s on 4 vCPUs (AMD EPYC).", "r²SCAN+U single point, 11 runs (10 atoms): from 9 s (80 k-points, light settings) to 21 s (80 k-points, spin-polarised) on 4 vCPUs (AMD EPYC), summing to 2.7 min.", "r²SCAN+U single point, 18 runs (spin-polarised): from 5 s (20 atoms, 40 k-points, light settings) to 23 s (20 atoms, 144 k-points) on 16 vCPUs, summing to 2.9 min.", "r²SCAN+U search for the lowest filling of the orbitals, 2 runs (10 atoms, 3×3×3 k-mesh, spin-polarised, light settings): 14 to 24 s each on 4 vCPUs (AMD EPYC).", "r²SCAN+U relaxation, 4 runs: from 6 s (10 atoms, 80 k-points, 2 steps) to 18 s (20 atoms, 40 k-points, spin-polarised, 7 steps) on 16 vCPUs (AMD EPYC), summing to 51 s.", "r²SCAN+U single point with band energies, 2 runs (10 atoms, 288 k-points, spin-polarised): 16 s (bands at 44 k-points) and 22 s (bands at 248 k-points) on 16 vCPUs (AMD EPYC).", "Together these used 84 vCPU-minutes."]}}